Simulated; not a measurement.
{"formula": "FeSiO3", "space_group": "C2/c", "property": "surface energy and band edges", "of": {"face": "(1 0 0)", "terminations": ["half a plane of Fe, with 2 O at 1.13 Å beneath it as cut", "half a plane of Fe, with 2 O at 1.13 Å beneath it as cut"]}, "method": {"name": "r²SCAN+U (U = 2.5 eV on Fe) on a slab", "program": "dft"}, "notes": ["Those differ slightly, which adds to the error of any difference between the runs, and can by itself fail a check.", "The cut leaves half of one plane on each side, and a face that ends in a whole plane can have very different values.", "The cut breaks 20.7 Fe–O (1.98 to 2.21 Å) bonds per nm², for the two new faces together.", "The slab's two sides end in the same planes, but their atoms may lie differently, so its energy and stress are their means, and any pair of numbers has one for each.", "In the slab's middle, the orbitals that have a U started from the crystal's own filling. Near its faces they went on from a thinner slab's, which had started from that too. The free atoms were slightly shaken. The outer ions' other fillings weren't searched, and one may lie lower.", "The slab is bare and stoichiometric. A learned potential (PET-OMat) chose its cut and starting positions, from which r²SCAN+U relaxed it, with its middle held.", "The remaining notes are on the crystal's structure and ground state.", "The measured crystal that matches it was made under high pressure, and may be only metastable at normal pressure.", "In our tests on oxides, the gap in r²SCAN with a U missed measured ones by 0.5 eV on average, and was about as often too wide as too narrow.", "r²SCAN+U can choose the wrong magnetic order, or give one to a crystal that really has none."], "caution": "Some of these results are doubtful; see the notes after them.", "structure": {"cell": {"a": 9.73, "b": 9.161, "c": 5.284, "beta": 108.6}, "sites": [["Fe", "4e", 0, 0.0966, 0.25], ["Fe", "4e", 0, 0.7451, 0.25], ["Si", "8f", 0.1994, 0.4144, 0.2382], ["O", "8f", 0.1246, 0.0865, 0.6598], ["O", "8f", 0.1206, 0.2615, 0.1305], ["O", "8f", 0.145, 0.4714, 0.4846]], "relaxed_in": "r²SCAN+U (U = 2.5 eV on Fe)", "starting_structure": "a measured one from the Crystallography Open Database", "slab": {"atoms": 120, "thickness_A": 27.7, "surface_cell": {"a": 5.28, "b": 9.16, "gamma": 90.0}}}, "values": {"mean_surface_energy_J_per_m2": null, "ionisation_energy_eV": null, "electron_affinity_eV": null}, "ground_state": {"method": "r²SCAN+U", "program": "dft", "energy_above_hull_meV_per_atom": 3, "magnetic_order": "antiferromagnetic"}, "notes_on_the_results": {"notes": ["The slab, or the cell that it's set against, may not have kept the crystal's state of spins and orbitals. More than 3.5 Å below the face, neighbouring atoms move 0.5 Å against each other as the slab relaxes, so it may no longer be a piece of this crystal. So its figures are unreliable, and none is given as a value."], "on_the_method": {"known_error": "None applies, since it gives no value."}}, "run_times": {"this_property": ["The learned potential PET-OMat, first guess at the structure, which DFT may not use (40 atoms): 14 s on 4 vCPUs (Intel Xeon).", "The learned potential PET-OMat, screening and relaxations of candidate slabs, 4 runs: from 2.1 min (at most 96 atoms, 1 face) to 17 min (at most 200 atoms, 10 faces) on 16 vCPUs, summing to 25 min.", "r²SCAN+U relaxation in a fixed cell, 8 runs (spin-polarised): from 2.2 min (40 atoms, 36 k-points, 6 steps) to 14 min (120 atoms, 8 k-points, cell with vacuum, 9 steps) on 16 vCPUs, summing to 59 min.", "r²SCAN+U single point, 13 runs (spin-polarised): from 16 s (40 atoms, 36 k-points) to 9.1 min (120 atoms, 12 k-points, cell with vacuum) on 16 vCPUs (AMD EPYC), summing to 31 min.", "r²SCAN+U single point (120 atoms, 66 k-points, spin-polarised, cell with vacuum): 23 min on 32 vCPUs (AMD EPYC).", "r²SCAN+U single point with band energies, 4 runs (spin-polarised): from 16 s (40 atoms, 20 k-points, bands at 1 k-point) to 8.3 min (120 atoms, 12 k-points, bands at 22 k-points, cell with vacuum) on 16 vCPUs (AMD EPYC), summing to 23 min.", "HSE06 single point with band energies (40 atoms, 20 k-points, bands at 1 k-point, spin-polarised): 2.0 min on 16 vCPUs (Intel Xeon 6975P-C).", "HSE06 single point, with its SCF unconverged, 4 runs (80 atoms, spin-polarised, cell with vacuum): from 19 min to 31 min (both of those: 3 k-points) on 16 vCPUs (AMD EPYC), summing to 1.7 h.", "r²SCAN+U relaxation in a fixed cell, with its SCF unconverged (80 atoms, 8 k-points, spin-polarised, cell with vacuum, 8 steps): 2.0 h on 16 vCPUs (AMD EPYC).", "r²SCAN+U relaxation in a fixed cell (80 atoms, 8 k-points, spin-polarised, cell with vacuum, 7 steps): 67 min on 32 vCPUs (AMD EPYC).", "Together these used 144 vCPU-hours.", "These runs were for 3 cuts of its faces together."]}}